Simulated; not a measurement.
{"formula": "Ba2Pd6SnSi", "space_group": "C2/m", "property": "Mössbauer parameters", "of": {"nucleus": "119Sn"}, "method": {"name": "r²SCAN", "program": "dft", "known_error": "In our tests its isomer shifts missed 27 measured ones by 0.12 mm/s on average, and its splittings were typically a quarter off, and too large for tin(II)."}, "notes": ["The parameters are for atoms at rest. Velocities are for the γ ray of 23.87 keV. The splitting has the sign of eQVzz, for the excited level's tabulated quadrupole moment Q of −132 mb (Stone, IAEA, INDC(NDS)-0833, 2021).", "The isomer shift is against CaSnO₃ or SnO₂, from the density at the nucleus by a straight line that is fitted to the measured shifts of 27 sites. How well it ranks similar crystals hasn't been tested.", "Spin–orbit coupling is left out, which can move the gradients at and beside Sn. In our tests it moved some heavy elements' by next to nothing, and Bi's in Bi₂Se₃ by over half."], "structure": {"cell": {"a": 12.016, "b": 5.835, "c": 8.118, "beta": 127.51}, "sites": [["Ba", "4i", 0.2515, 0, 0.8037], ["Pd", "4i", 0.2553, 0, 0.3668], ["Pd", "8j", 0.0369, 0.2502, 0.3045], ["Sn", "2a", 0, 0, 0], ["Si", "2d", 0, 0.5, 0.5]], "relaxed_in": "r²SCAN", "starting_structure": "a calculated one from the Alexandria database"}, "values": {"sites": {"Sn": {"isomer_shift_mm_per_s": 1.67, "quadrupole_splitting_mm_per_s": 1.51, "Vzz_1e21_V_per_m2": -18.2, "asymmetry": 0.15, "Vzz_axis": "at 40° to its shortest bond (to Pd)"}}}, "ground_state": {"method": "r²SCAN", "program": "dft", "energy_above_hull_meV_per_atom": 29, "magnetic_order": "none"}, "notes_on_the_results": {"notes": ["By Löwdin's projections, Sn's valence shell holds 1.33 s and 2.90 p electrons, of which the p orbital along the axis of Vzz holds 1.09 electrons, and the two across it 0.91 each on average. These counts move charge from anions to cations, so they compare only between sites with like neighbours, and to about 0.03 electron. In our tests an imbalance of under 0.2 electron followed the gradient poorly. In a few test crystals an s electron was worth about +3.6 mm/s of shift, and a p electron −0.4."]}, "run_times": {"this_property": ["r²SCAN single point with electric field gradients, 2 runs (10 atoms): 23 s (864 k-points) and 39 s (1,764 k-points) on 16 vCPUs (AMD EPYC).", "r²SCAN single point (10 atoms, 400 k-points): 19 s on 16 vCPUs (AMD EPYC).", "Together these used 22 vCPU-minutes."]}}